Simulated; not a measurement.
{"title": "A matched pair for the selective deposition of Mo: MoCp₂H₂, with Hacac as the inhibitor, on TiN(100) and on Al₂O₃", "precursor": "MoCp₂H₂ [bis(cyclopentadienyl)dihydridomolybdenum]", "inhibitor": "Hacac [acetylacetone (enol)]", "co-reactant": "H₂ [hydrogen]", "series": ["Selective deposition: each precursor, after Hacac [acetylacetone (enol)], on two surfaces. The first is bare TiN(100), and the second is amorphous Al₂O₃ with 7.2 OH per nm²", "Selective deposition: MoCp₂H₂ [bis(cyclopentadienyl)dihydridomolybdenum], after each inhibitor, on two surfaces. The first is bare TiN(100), and the second is amorphous Al₂O₃ with 7.2 OH per nm²"], "method": "Plane-wave PAW DFT, on periodic slabs. Learned potentials quenched any glass and proposed the poses and paths, and r²SCAN+rVV10 refined the lowest, so it gives the structures, bond lengths and charges. The other functionals' energies are single points on those structures, with hybrids only where the slab has a gap. A lower pose or path may exist, and only a few sorts of first reaction were searched. On a layer those were up to three sorts at what is left of the surface, and one attack on the inhibitor.", "known_errors": "Such calculations failed our test of whether they predict a measured selectivity. A kinetic rule, which we fixed beforehand, turned their energies into a call of growth on one surface, on the other, or with no selectivity. It was right for 22 of 50 published cases (44%), where always saying “no selectivity” is right for 25. Of the 25 selective cases it got 6 and had 3 backwards, and it called 9 of the other 25 selective. Where all the functionals agreed it was right for 19 of 38. On 24 further cases it got 11, as does that same guess. This tests the slabs, the energies and that rule together, and says nothing of any one energy's accuracy. The simpler comparisons of rates that are given here weren't tested themselves, and neither they nor the methods' agreement should be read as a forecast of whether or where a film grows. Each surface is one small, ideal patch, which is taken to stay as it is. A rate is that of the most reactive site that was found, however scarce, so a face with few such sites can seem as reactive as one with many. Steps, grain boundaries, dirt, later reactions, the precursor's decomposition in the gas and the growth of nuclei are left out, so a ratio of first steps' rates isn't a film's selectivity. This method's transition states missed our check against measurements: r²SCAN+rVV10 put 18 of 19, mostly of small molecules on silicon and metals, lower against the gas than experiments do, and was off by 0.38 eV on average (76% of their mean size, or 3.7 decades in a rate at 250 °C), and rev-vdW-DF2 by 0.30 eV (59%). A second check judged r²SCAN+rVV10's mean errors by pass marks that we fixed beforehand. Its measurements are mostly of small molecules, and its desorptions mostly of weakly bound ones, near 200 K. The 55 free-energy barriers to desorption from metals were 22% off, mostly too high, which passes, but is no better than guessing one value for all (rev-vdW-DF2 was 30% off, mostly too low, and misses). Without Au and Ag r²SCAN+rVV10's error is 32%, which would miss. The 31 on bare oxides and graphite were 18% off, which passes (rev-vdW-DF2 was 29% off, and misses). The 20 prefactors of desorption were 1.5 decades off, mostly too high, which only just passes, but is no better than guessing one value for all. The 16 free-energy barriers to a first reaction on metals were 26% off, mostly too low, which misses (rev-vdW-DF2 was 26% off, mostly too low, and misses). The 14 free-energy barriers to a layer's decomposition on metals were 51% off, mostly too high, which misses, and is no better than guessing one value for all (rev-vdW-DF2 was 50% off, and misses). The worst was four times too high, in a perfect layer that left its fragments no free site, and 3 more layers gave no value. The 10 chances that a precursor reacts at a collision were 4.2 decades off, too high in 8, which misses, and is no better than guessing one value for all (rev-vdW-DF2 was 4.0 decades off, too high in 8, and misses). About half of those references are our estimates from the dose that saturates a face, whereas the calculation is for its best site. The 12 chances that H₂ or CH₄ reacts at a collision with a metal were 1.6 decades off, too high in 12, which passes (rev-vdW-DF2 was 1.0 decades off, too high in 10, and passes). The 43 full layers' densities were 27% off, which misses. On metals the outcome was right for 42 of 43 molecules that react on heating, and 18 of 27 that leave whole, which misses. Another 5 of its slowest cases hadn't ended. No rate was checked for a precursor of Mo, Ru or Hf, on a native oxide, or for any precursor on a layer. The Al₂O₃ slab isn't in its lowest form. The values here count from the slab as it was prepared, unless they say otherwise.", "definitions": "Energies are electronic ones, in eV, with no zero-point term. A binding energy, a top and a reaction energy count from the surface and the molecule apart, and are negative where they lie lower. A reaction's top is its highest saddle, or what stands in for one, and its products may lie higher still. Its barrier is that top above the whole molecule's bound state, as it's given. No barrier was searched between that state and the gas or a path's start, so the desorption barrier is taken as the binding's size. A reaction's values are those of the site where its path was followed, and its product may lie lower at another. A table of the fastest reaction's rates takes each method's own fastest at each temperature. But on a layer each reaction's way in from the gas was followed too, and gives the top where it's the harder step. A layer's loss counts from the intact layer, with any co-reactant apart. It's that of one of the better-held molecules, so a weaker one may go sooner, and the last ones later. A method that has no value for it is given r²SCAN+rVV10's in the fates. Those and the uptakes are a freshly dosed layer's, before any co-reactant. A star marks what is bound to the surface, and ·H a molecule or ligand that has taken up a hydrogen.", "rates": {"about": "Rates are by transition-state theory, from each named method's energies on r²SCAN+rVV10's structures, with a value for each temperature. The spread is the range of the methods' logarithms. rev-vdW-DF2 and optB88-vdW are close kin, so their agreement shows little. Gases are ideal, with their translation, rigid rotation, symmetry number and spin. Calculated vibrations are r²SCAN+rVV10's harmonic ones, of the whole molecule and of the surface's light atoms that it engages. A small imaginary one counts as real, and any under 50 cm⁻¹ is raised to that. Estimated vibrations come from a rule of ours, which turns a gas's rigid motions into soft vibrations and is fitted to calculated ones, so their prefactors are only typical ones. On 919 calculated states, most of them outside that fit, it misses the free energy's thermal part by 12% on average (about 13-fold in a rate at 280 °C), and by far more with bulky ligands, so it's shifted to match a like calculated state where there is one. For a bulky precursor that is bonded or reacting on an insulator's layer, that shift instead comes from fits of ours to how tightly its structure is held, made on about 4,000 calculated states. With each face left out in turn, they miss those states' thermal part by 5% on average (about threefold in a rate at 250 °C). They're less sure in the most crowded states, and at a top that is no saddle. On a conductor's layer the same fits are used, and are less sure, since they were made on insulators. They're corrected there by half of their mean miss on the clean face, for that precursor or else for others. Every site is taken to cover 0.2 nm², to match the calculated one, to ignore its neighbours and to trap each molecule that strikes it while it's empty. Desorption follows from that by detailed balance. “At once” marks a constant over kT/h, about 10¹³ s⁻¹, where this theory fails and no spread is given. A reaction's rate is how fast an unreacted site is converted for good, if that were its only reaction. A product can fall back until its by-product leaves, or until a further step uses it up, which is assumed to take a second. Only the time that a site spends unreacted is counted, so a rate can exceed that step's. A layer's group that leaves as a molecule counts as lost only once it's in the gas. An H atom that splits off an arriving molecule on a metal is assumed not to return. The rate includes the wait for a molecule, so it can't exceed the collisions, and methods that all reach that limit may still differ on the barrier. Tunnelling, other conformers and a weakly bound molecule's free gliding are left out, so the spread isn't the whole error. These are single steps on an ideal face, and not rates of growth.", "celsius": [150, 250, 350], "pressures_Pa": {"precursor": 10, "inhibitor": 100, "co-reactant": 100}}, "surfaces": {"TiN(100)": {"is": "bare TiN(100)", "work_function_eV": {"r²SCAN+rVV10": 2.79}}, "Al₂O₃": {"is": "amorphous Al₂O₃ with 7.2 OH per nm²", "note": "This is one patch of 1.1 nm² of one glass, whose sites differ from each other and from other patches'.", "slab's_band_edges_from_the_vacuum_eV": {"r²SCAN+rVV10": {"highest_filled": -6.72, "lowest_empty": -2.14}, "HSE06-D3(BJ)": {"highest_filled": -7.6, "lowest_empty": -1.92}}}}, "precursor_on_the_clean_surfaces": {"TiN(100)": {"cell": "1.16 nm², 104 atoms before the gas, 3×3 k-points and 510 eV", "doubts": ["Some of these results are doubtful; see the notes after them."], "whole_molecule": {"held_by": "1 bond between its Mo and the face's N, 1 bond between its C and the face's Ti and 2 bonds between its H and the face's Ti", "shortest_distances_Å": {"its Mo to the face's N": 2.15, "its C to the face's Ti": 2.34, "its H to the face's Ti": 1.98}, "its_most_stretched_bond": "Mo–C, by 103%", "bader_charge_of_the_bound_molecule_e": -0.88, "binding_energy_eV": {"r²SCAN+rVV10": -2.17, "rev-vdW-DF2": -1.79, "optB88-vdW": -2.03, "spread": "0.38 eV (18%)"}, "vibrations": "calculated"}, "fastest_reaction_by_r²SCAN+rVV10_at_250_C": {"equation": "MoCp₂H₂ → MoH₂(C₅H₅)* + C₅H₅*", "doubts": ["Some of these results are doubtful; see the notes after them."], "sort": "scission of its Mo–C₅H₅ bond", "lengths_at_its_top_Å": {"Mo–C, parting": 5.2}, "bader_charge_of_the_gas's_atoms_at_its_end_e": -0.97, "vibrations": "calculated", "log10_prefactor_per_second_at_250_C": 13.2, "notes_on_the_results": {"doubts": ["By r²SCAN+rVV10 at 250 °C its product mostly falls back, so its rate rests on the assumed further step, and would be higher if that is quicker.", "One of its bonds parts where no saddle was located, so its saddle is that of another stage.", "On its path the molecule comes near its periodic image, so the values include that contact."]}}, "other_reactions": [{"equation": "MoCp₂H₂ → C₁₀H₁₁Mo* + H*, by C–H scission, with the H going to the face's N", "doubts": ["Some of these results are doubtful; see the notes after them."], "notes_on_the_results": {"doubts": ["At 250 °C its product mostly falls back.", "On its path the molecule comes near its periodic image, so the values include that contact."]}}], "notes_on_the_results": {"doubts": ["The bound molecule comes within 2.2 Å of its periodic image, so its energy includes that contact.", "The bound molecule has a bond far longer than in the gas (Mo–C, by 103%), so it's only loosely called whole. Its binding, and the barriers that count from it, are those of a molecule that has already opened or partly come apart."]}}, "Al₂O₃": {"cell": "1.11 nm², 111 atoms before the gas, 1×1 k-points and 540 eV", "whole_molecule": {"held_by": "no bond or hydrogen bond, going by distances", "shortest_distances_Å": {"its H to the face's Al": 1.94}, "its_most_stretched_bond": "Mo–C, by 5%", "bader_charge_of_the_bound_molecule_e": 0.03, "binding_energy_eV": {"r²SCAN+rVV10": -1.13, "rev-vdW-DF2": -1.0, "optB88-vdW": -1.26, "HSE06-D3(BJ)": -1.23, "ωB97M-V": -1.23, "spread": "0.26 eV (23%)"}, "vibrations": "calculated", "desorption": {"log10_prefactor_per_second_at_250_C": 17.4, "log10_rate_constant_per_second": {"r²SCAN+rVV10": [7.6, 9.2], "rev-vdW-DF2": [6.8, 8.9, 10.2], "optB88-vdW": [6.4, 8.1], "HSE06-D3(BJ)": [4.1, 6.6, 8.3], "ωB97M-V": [4.1, 6.7, 8.4]}}}, "fastest_reaction_by_r²SCAN+rVV10_at_250_C": {"equation": "O–H* + MoCp₂H₂ → O–MoH₂(C₅H₅)* + CpH", "sort": "exchange of its C₅H₅ with the face's O–H", "lengths_at_its_top_Å": {"O–H, parting": 1.31, "H–C, forming": 1.31, "Mo–O, forming": 1.94}, "reaction_energy_with_the_by_product_in_the_gas_eV": {"r²SCAN+rVV10": 0.65, "rev-vdW-DF2": 0.61, "optB88-vdW": 0.38, "HSE06-D3(BJ)": 0.65, "ωB97M-V": 0.72, "spread": "0.34 eV (52%)"}, "desorption_barrier_of_the_by_product_eV": {"r²SCAN+rVV10": 0.71, "rev-vdW-DF2": 0.63, "optB88-vdW": 0.78, "HSE06-D3(BJ)": 0.62, "ωB97M-V": 0.53, "spread": "0.25 eV (35%)"}, "vibrations": "calculated", "log10_prefactor_per_second_at_250_C": 12.6}, "other_reactions": [{"equation": "MoCp₂H₂ → MoH(C₅H₅)₂* + H*", "r²SCAN+rVV10": {"reaction_energy_eV": 0.74}, "notes_on_the_results": {"doubts": ["At 250 °C its product mostly falls back."]}}, {"equation": "O–H* + MoCp₂H₂ → O–MoH(C₅H₅)₂* + H₂", "r²SCAN+rVV10": {"reaction_energy_with_the_by_product_in_the_gas_eV": -0.11}}]}}, "inhibitor_on_the_clean_surfaces": {"TiN(100)": {"cell": "1.16 nm², 104 atoms before the gas, 3×3 k-points and 540 eV", "whole_molecule": {"held_by": "2 bonds between its O and the face's Ti and 1 bond between its C and the face's Ti", "shortest_distances_Å": {"its O to the face's Ti": 1.99, "its C to the face's Ti": 2.27}, "its_most_stretched_bond": "C–O, by 14%", "bader_charge_of_the_bound_molecule_e": -1.17, "binding_energy_eV": {"r²SCAN+rVV10": -2.19, "rev-vdW-DF2": -1.7, "optB88-vdW": -1.95, "spread": "0.49 eV (22%)"}, "vibrations": "calculated", "desorption": {"log10_prefactor_per_second_at_250_C": 19.9, "log10_rate_constant_per_second": {"r²SCAN+rVV10": [-0.6, 2.7], "rev-vdW-DF2": [0.3, 4.1, 6.6], "optB88-vdW": [-2.6, 1.8, 4.7]}}}, "fastest_reaction_by_r²SCAN+rVV10_at_250_C": {"equation": "Hacac → acac* + H*, by O–H scission, with the H going to the face's N", "doubts": ["Some of these results are doubtful; see the notes after them."], "sort": "scission of its O–H bond at the face's N", "lengths_at_its_top_Å": {"O–H, parting": 1.14, "H–N, forming": 1.37}, "bader_charge_of_the_gas's_atoms_at_its_end_e": -0.5, "vibrations": "calculated", "log10_prefactor_per_second_at_250_C": 14.4, "notes_on_the_results": {"doubts": ["By r²SCAN+rVV10 at 250 °C its H could return within a second, so its rate holds only if that H is carried off."]}}, "other_reactions": [{"equation": "Hacac → C₅H₇O₂* + H*, by C–H scission, with the H going to the face's N", "notes_on_the_results": {"doubts": ["At 250 °C its product mostly falls back."]}}]}, "Al₂O₃": {"cell": "1.11 nm², 111 atoms before the gas, 1×1 k-points and 540 eV", "whole_molecule": {"held_by": "1 bond between its O and the face's Al and 1 hydrogen bond between its O and the face's H", "shortest_distances_Å": {"its O to the face's Al": 1.96, "its O to the face's H": 1.96}, "bader_charge_of_the_bound_molecule_e": -0.01, "binding_energy_eV": {"r²SCAN+rVV10": -1.44, "rev-vdW-DF2": -1.28, "optB88-vdW": -1.52, "HSE06-D3(BJ)": -1.39, "ωB97M-V": -1.5, "spread": "0.24 eV (17%)"}, "vibrations": "calculated", "desorption": {"log10_prefactor_per_second_at_250_C": 18.9, "log10_rate_constant_per_second": {"r²SCAN+rVV10": [3.1, 6.1, 8.2], "rev-vdW-DF2": [5.0, 7.7, 9.5], "optB88-vdW": [2.1, 7.5], "HSE06-D3(BJ)": [3.7, 6.6, 8.5], "ωB97M-V": [2.4, 5.6, 7.7]}}}, "fastest_reaction_by_r²SCAN+rVV10_at_250_C": {"equation": "OH* + Hacac → acac* + H₂O", "sort": "condensation of its O–H with the face's O–H group", "lengths_at_its_top_Å": {"O–H, parting": 1.65, "H–O, forming": 0.99, "Al–O, forming": 2.44}, "reaction_energy_with_the_by_product_in_the_gas_eV": {"r²SCAN+rVV10": -0.27, "rev-vdW-DF2": -0.13, "optB88-vdW": -0.3, "HSE06-D3(BJ)": -0.29, "ωB97M-V": -0.36, "spread": "0.23 eV (85%)"}, "the_same_with_the_product_settled_to_a_lower_form_which_the_rates_do_not_use_eV": {"r²SCAN+rVV10": -0.67, "rev-vdW-DF2": -0.56, "optB88-vdW": -0.74, "HSE06-D3(BJ)": -0.71, "ωB97M-V": -0.78, "spread": "0.22 eV (33%)"}, "desorption_barrier_of_the_by_product_eV": {"r²SCAN+rVV10": 0.91, "rev-vdW-DF2": 0.77, "optB88-vdW": 0.84, "HSE06-D3(BJ)": 0.76, "ωB97M-V": 0.88, "spread": "0.15 eV (16%)"}, "vibrations": "calculated", "log10_prefactor_per_second_at_250_C": 13.1}, "other_reactions": [{"equation": "Hacac → acac* + H*, by O–H scission", "doubts": ["Some of these results are doubtful; see the notes after them."], "notes_on_the_results": {"doubts": ["At 250 °C its product mostly falls back.", "Another proposed path, which might be lower, came to nothing in DFT.", "Its reaction energy is that of a lower form of the product, to which no way was calculated."]}}]}}, "inhibitor_layers": {"TiN(100)": {"form": "a layer of C₅H₇O₂ from Hacac, held by O–Ti bonds (Hacac → C₅H₇O₂* + ½ H₂)", "doubts": ["Some of these results are doubtful; see the notes after them."], "molecules_in_the_cell": 6, "molecules_per_nm2": 3.4, "height_Å": 5.0, "bonds_to_the_face": {"O–Ti": {"for_each_molecule": 2.0, "mean_Å": 1.98}}, "share_of_the_face_hidden_from_above": 0.95, "widest_opening_from_above_Å": 0.7, "widest_opening_with_one_missing_Å": 2.2, "energy_of_adding_the_first_eV": {"r²SCAN+rVV10": -2.22, "rev-vdW-DF2": -1.87, "optB88-vdW": -2.12, "spread": "0.35 eV (16%)"}, "loss_by_H₂": {"equation": "C₅H₇O₂* + H₂ → Hacac + H*", "note": "In r²SCAN+rVV10 its top is crossed far faster than this, and the rate is set by the escape of what leaves.", "reaction_energy_with_the_by_product_adsorbed_eV": {"r²SCAN+rVV10": 0.97, "rev-vdW-DF2": 1.17, "optB88-vdW": 1.17, "spread": "0.20 eV (21%)"}, "reaction_energy_with_the_by_product_in_the_gas_eV": {"r²SCAN+rVV10": 2.23, "rev-vdW-DF2": 1.91, "optB88-vdW": 2.25, "spread": "0.34 eV (15%)"}, "vibrations": "calculated", "log10_rate_per_molecule_per_second": {"r²SCAN+rVV10": [-16.7, -11.6, -8.1], "rev-vdW-DF2": [-12.9, -9.2, -7.2], "optB88-vdW": [-16.9, -11.8, -8.3], "spread": [4.0, 2.6, 1.1]}}, "notes_on_the_results": {"doubts": ["The program warned of the cell with 3 molecules (density in vacuum).", "The program warned of the cell with 4 molecules (density in vacuum).", "The program warned of the cell with 5 molecules (density in vacuum).", "The program warned of the cell with 7 molecules (density in vacuum).", "The program warned of the layer with a hole (density in vacuum)."]}}, "Al₂O₃": {"form": "a layer of C₅H₇O₂ from Hacac, held by O–Al bonds, in place of some of the face's OH (Hacac + OH* → C₅H₇O₂* + H₂O)", "molecules_in_the_cell": 4, "molecules_per_nm2": 3.6, "height_Å": 4.0, "bonds_to_the_face": {"O–Al": {"for_each_molecule": 2.0, "mean_Å": 1.92}}, "hydrogen_bonds": {"the face's O–H to its O": {"for_each_molecule": 0.5, "mean_Å": 2.01}}, "share_of_the_face_hidden_from_above": 0.92, "widest_opening_from_above_Å": 2.2, "widest_opening_with_one_missing_Å": 2.4, "face's_protons_left_in_the_cell": {"O–H": 4}, "energy_of_adding_the_first_eV": {"r²SCAN+rVV10": -0.67, "rev-vdW-DF2": -0.56, "optB88-vdW": -0.74, "HSE06-D3(BJ)": -0.71, "ωB97M-V": -0.78, "spread": "0.22 eV (33%)"}, "loss_by_heat": {"equation": "C₅H₇O₂* + H* → Hacac", "doubts": ["Some of these results are doubtful; see the notes after them."], "reaction_energy_with_the_by_product_in_the_gas_eV": {"r²SCAN+rVV10": 1.17, "rev-vdW-DF2": 1.03, "optB88-vdW": 1.34, "HSE06-D3(BJ)": 0.94, "ωB97M-V": 1.32, "spread": "0.40 eV (34%)"}, "vibrations": "calculated", "log10_rate_per_molecule_per_second": {"r²SCAN+rVV10": [1.0, 3.4, 5.0], "rev-vdW-DF2": [0.4, 2.9, 4.6], "optB88-vdW": [0.4, 2.8, 4.5], "HSE06-D3(BJ)": [4.0, 5.5], "ωB97M-V": [0.4, 2.9, 4.5]}, "notes_on_the_results": {"doubts": ["The layer is crowded, in that its weakest molecule gains 0.7 eV less than a lone one in r²SCAN+rVV10. Any one molecule's loss can relieve that, so a fast loss may only thin the layer."]}}, "loss_by_H₂": {"equation": "C₅H₇O₂* + H₂ → Hacac + H*", "doubts": ["Some of these results are doubtful; see the notes after them."], "reaction_energy_with_the_by_product_in_the_gas_eV": {"r²SCAN+rVV10": 2.18, "rev-vdW-DF2": 1.85, "optB88-vdW": 2.22, "HSE06-D3(BJ)": 1.83, "ωB97M-V": 2.35, "spread": "0.52 eV (24%)"}, "vibrations": "calculated", "log10_rate_per_molecule_per_second": {"r²SCAN+rVV10": [-17.4, -13.4, -10.6], "rev-vdW-DF2": [-17.2, -13.2, -10.5], "optB88-vdW": [-17.5, -13.5, -10.7], "HSE06-D3(BJ)": [-16.8, -12.9, -10.2], "ωB97M-V": [-17.7, -13.3, -10.6], "spread": [0.9, 0.6, 0.5]}, "notes_on_the_results": {"doubts": ["The layer is crowded, in that its weakest molecule gains 0.7 eV less than a lone one in r²SCAN+rVV10. Any one molecule's loss can relieve that, so a fast loss may only thin the layer."]}}}}, "precursor_on_a_full_layer": {"TiN(100)": {"cell": "1.78 nm², with 244 atoms in the slab and its layer, 2×2 k-points and a cutoff of 540 eV", "not_searched": ["The clean face's reaction MoCp₂H₂ → C₁₀H₁₁Mo* + H*, by C–H scission, with the H going to the face's N wasn't searched here."], "whole_molecule": {"held_by": "no bond or hydrogen bond, going by distances", "shortest_distances_Å": {"its H to an inhibitor's H": 2.24}, "height_of_its_Mo_above_the_undisturbed_layer's_highest_heavy_atom_Å": 3.6, "bader_charge_of_the_bound_molecule_e": 0.0, "binding_energy_eV": {"r²SCAN+rVV10": -0.56, "rev-vdW-DF2": -0.5, "optB88-vdW": -0.71, "spread": "0.21 eV (37%)"}, "vibrations": "estimated", "desorption": {"log10_prefactor_per_second_at_250_C": 17.0, "log10_rate_constant_per_second": {"r²SCAN+rVV10": [11.6, 12.7, "at once"], "rev-vdW-DF2": [12.4, "at once", "at once"], "optB88-vdW": [9.9, 11.3, 12.2], "spread": [2.5, null, null]}}}}, "Al₂O₃": {"note": "These take the layer as given, though r²SCAN+rVV10 doesn't show it to stay at 150 or 250 or 350 °C.", "cell": "1.11 nm², with 159 atoms in the slab and its layer, 1×1 k-points and a cutoff of 540 eV", "not_searched": ["The clean face's reaction O–H* + MoCp₂H₂ → O–MoH(C₅H₅)₂* + H₂ wasn't searched here.", "The clean face's reaction MoCp₂H₂ → MoH(C₅H₅)₂* + H* wasn't searched here."], "whole_molecule": {"held_by": "no bond or hydrogen bond, going by distances", "shortest_distances_Å": {"its H to an inhibitor's H": 2.19}, "height_of_its_Mo_above_the_undisturbed_layer's_highest_heavy_atom_Å": 2.4, "bader_charge_of_the_bound_molecule_e": 0.0, "binding_energy_eV": {"r²SCAN+rVV10": -0.64, "rev-vdW-DF2": -0.57, "optB88-vdW": -0.8, "HSE06-D3(BJ)": -0.67, "spread": "0.23 eV (36%)"}, "vibrations": "estimated", "desorption": {"log10_prefactor_per_second_at_250_C": 17.0, "log10_rate_constant_per_second": {"r²SCAN+rVV10": [10.7, 11.9, 12.7], "rev-vdW-DF2": [11.6, 12.7, "at once"], "optB88-vdW": [8.8, 10.4, 11.4], "HSE06-D3(BJ)": [10.4, 11.7, 12.5], "spread": [2.8, 2.3, null]}}}}}, "precursor_on_a_layer_with_one_molecule_missing": {"Al₂O₃": {"note": "These take the layer as given, though r²SCAN+rVV10 doesn't show it to stay at 150 or 250 or 350 °C.", "cell": "1.11 nm², with 147 atoms in the slab and its layer, 1×1 k-points and a cutoff of 540 eV", "not_searched": ["The clean face's reaction O–H* + MoCp₂H₂ → O–MoH(C₅H₅)₂* + H₂ wasn't searched here.", "The clean face's reaction MoCp₂H₂ → MoH(C₅H₅)₂* + H* wasn't searched here.", "The products of an attack at the O that anchors the inhibitor, with a ligand going to the face's Al didn't keep their bonds as DFT relaxed them."], "whole_molecule": {"held_by": "no bond or hydrogen bond, going by distances", "shortest_distances_Å": {"its H to an inhibitor's H": 2.16}, "height_of_its_Mo_above_the_undisturbed_layer's_highest_heavy_atom_Å": 1.5, "bader_charge_of_the_bound_molecule_e": 0.02, "binding_energy_eV": {"r²SCAN+rVV10": -0.66, "rev-vdW-DF2": -0.59, "optB88-vdW": -0.83, "HSE06-D3(BJ)": -0.7, "spread": "0.24 eV (36%)"}, "vibrations": "estimated", "desorption": {"log10_prefactor_per_second_at_250_C": 17.0, "log10_rate_constant_per_second": {"r²SCAN+rVV10": [10.5, 11.8, 12.6], "rev-vdW-DF2": [11.4, 12.5, "at once"], "optB88-vdW": [8.5, 10.1, 11.2], "HSE06-D3(BJ)": [10.0, 11.3, 12.2], "spread": [2.9, 2.4, null]}}}, "fastest_reaction_by_r²SCAN+rVV10_at_250_C": {"doubts": ["Some of these results are doubtful; see the notes after them."], "sort": "exchange of its C₅H₅ with the face's O–H", "lengths_at_its_top_Å": {"O–H, parting": 1.33, "H–C, forming": 1.28, "Mo–O, forming": 1.97}, "reaction_energy_with_the_by_product_in_the_gas_eV": {"r²SCAN+rVV10": 1.34, "rev-vdW-DF2": 1.32, "optB88-vdW": 1.02, "HSE06-D3(BJ)": 1.34, "spread": "0.32 eV (24%)"}, "desorption_barrier_of_the_by_product_eV": "The products lie under 0.1 eV higher apart than where the path ended, which may be a strained state.", "vibrations": "estimated", "log10_prefactor_per_second_at_250_C": 10.7, "notes_on_the_results": {"doubts": ["Its saddle wasn't followed down to the reactants and the products.", "The search moved inhibitors by up to 2.2 Å across the face, and the energies include that. No barrier to those moves was calculated, so the layer may block more than this shows.", "Other bonds changed too, or an inhibitor was pushed up, and the energies include that."]}}}}, "run_times": {"about": "Measured hours of all the calculations that this pair draws on, most of which other records share. A card is a GPU.", "programs": ["dft", "dft", "PET-MAD-S 1.6.0", "dft-python", "simple-dftd3 1.7"], "r²SCAN+rVV10": {"core_hours": 1905.43, "card_hours": 0.46}, "rev-vdW-DF2": {"core_hours": 143.63}, "optB88-vdW": {"core_hours": 140.21}, "HSE06-D3(BJ)": {"core_hours": 32.5, "card_hours": 0.13}, "ωB97M-V": {"core_hours": 79.31, "card_hours": 0.17}, "searches, and other runs": {"core_hours": 970.43, "card_hours": 0.35}}}